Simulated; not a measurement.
{"formula": "LaAgAs2", "space_group": "Pbcm", "property": "surface energy and work function", "of": {"face": "(1 0 0)", "termination": "LaAs, with Ag at 1.45 Å beneath it as cut"}, "method": {"name": "r²SCAN on a slab", "program": "dft", "known_error": "In our r²SCAN tests, work functions were 0.2 eV too low on average and up to 0.7 (37 faces of 16 crystals), and five elements' mean surface energies within 21% of measurement; compounds' are untested."}, "notes": ["The surface stress is rough: in our test on one face of a metal, it went from 0.8 to 1.9 N/m with the mesh and the thickness.", "The cut isn't flat, but goes round some atoms.", "The cut breaks 12.7 La–As (3.08 to 3.35 Å), 6.4 Ag–As (2.77 Å), 6.4 La–Ag (3.59 Å) and 3.2 Ag–Ag (2.91 Å) bonds per nm², for the two new faces together.", "The slab is bare and stoichiometric. A learned potential (PET-OMat) chose its cut and starting positions, from which r²SCAN relaxed it. A reconstruction may have been missed, and no other thickness was tried."], "structure": {"cell": {"a": 5.866, "b": 21.521, "c": 5.836}, "sites": [["La", "4d", 0.013, 0.114, 0.25], ["La", "4d", 0.4854, 0.8804, 0.25], ["Ag", "4c", 0.2634, 0.25, 0], ["Ag", "4c", 0.7672, 0.25, 0], ["As", "4d", 0.0148, 0.3362, 0.25], ["As", "4d", 0.4856, 0.6649, 0.25], ["As", "8e", 0.2871, 0.0015, 0.5353]], "relaxed_in": "r²SCAN", "starting_structure": "a calculated one from the Materials Project", "slab": {"atoms": 64, "thickness_A": 11.7, "surface_cell": {"a": 5.84, "b": 21.52, "gamma": 90.0}}}, "values": {"surface_energy_J_per_m2": 0.88, "work_function_eV": 3.65, "tensile_surface_stress_averaged_over_directions_N_per_m": 0.0, "outer_atoms_move_out_from_slab_middle_A": {"La": -0.34, "As": -0.16}}, "ground_state": {"method": "r²SCAN", "program": "dft", "energy_above_hull_meV_per_atom": 0, "magnetic_order": "none"}, "notes_on_the_results": {"notes": ["The slab has a gap of 0.17 eV, at whose middle the Fermi level is taken.", "Another cut of this face gives 0.85 J/m²."]}, "run_times": {"this_property": ["The learned potential PET-OMat, first guess at the structure, which DFT may not use (32 atoms): 7 s on 4 vCPUs (AMD EPYC).", "The learned potential PET-OMat, screening and relaxations of candidate slabs, 3 runs (at most 112 atoms): from 55 s (1 face) to 3.7 min (12 faces) on 16 vCPUs, summing to 6.2 min.", "r²SCAN relaxation in a fixed cell, 6 runs (cell with vacuum): from 1.9 min (64 atoms, 14 k-points, 5 steps) to 5.6 min (64 atoms, 25 k-points, 7 steps) on 16 vCPUs, summing to 17 min.", "r²SCAN single point, 10 runs: from 1.7 min (32 atoms, 360 k-points) to 5.6 min (64 atoms, 49 k-points, cell with vacuum) on 16 vCPUs, summing to 28 min.", "r²SCAN single point with band energies, 3 runs (64 atoms, 30 k-points, bands at 13 k-points, cell with vacuum): 2.0 to 5.6 min each on 16 vCPUs, summing to 12 min.", "Together these used 17 vCPU-hours.", "These runs were for 6 cuts of its faces together."]}}